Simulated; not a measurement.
{"material": "amorphous Nb₀.₉Dy₀.₁O₁.₇₅N₀.₄₄ on 4H-SiC", "family": "amorphous insulators on GaN and silicon carbide", "design": {"channel": "4H-SiC", "host": "Nb", "guest": "Dy", "share": 0.1, "nitrogen": 0.2}, "what": "one periodic stack of amorphous Nb₀.₉Dy₀.₁O₁.₇₅N₀.₄₄ and 4H-SiC(0001), with two interfaces", "formula": "Dy3Nb27C120H24N16O60Si120", "method": "Quenched from the melt with the learned potential PET-MAD, and partly relaxed in r²SCAN (our DFT code) with the channel's inner planes held. The barriers use this stack's line-up, HSE06 edges for the channel, and dielectric-dependent PBE0 edges for the vibrating glass. The channel is two mirrored halves, whose backs are capped with hydrogen and face each other across a gap.", "check_against_measurements": {"summary": "Barriers for holes were compared with 18 photoemission values from three groups, mostly of simple oxides on GaN. A change of insulator within one group's values was 0.63 eV off, against 1.03 eV for predicting no change, but among the metal oxides alone it was hardly better than predicting no change. Barriers for electrons failed the same check (1.6 eV off, no better than no change), and oxynitrides, the interface's own dipole and the other properties are unchecked.", "properties": {"barrier for holes": {"bar": "missed, with an error in a change of 0.63 eV, where 0.5 was allowed and predicting no change gives 1.03", "least_change_taken_as_resolved": "0.65 eV"}}, "failed": {"barrier for electrons": "an error in a change of 1.63 eV, against a bar of 0.50 and 1.60 for predicting no change"}}, "known_limit": "Against 12 measured cases on GaN and SiC, ten of this method's conduction edges were within about 0.8 eV, as often high as low. MgO's was about 3 eV too low, and that of an oxide of Al and Ti 1.5 eV too high. So a change in the barrier for electrons between insulators was no better than predicting none. Where our DFT code holds a lanthanide's 4f shell in the core, it uses pslibrary's PAW files with an added f projector. That projector was set by agreement with VASP, so a repeat in VASP isn't wholly independent.", "caveats": ["The learned potential treated Dy as Y. DFT has Dy with its 4f shell in the core, so the edges leave out any 4f levels.", "By our own rule, a cell is partly crystallised if its cations' strongest Bragg peak is over half a perfect crystal's. Glassy ones have 0.15 to 0.4 of it, and some lie between.", "The hybrid's gaps of these glasses can miss those of real films by about 2 eV either way. Silica's is 9.9 eV against a measured 8.9 (Afanas'ev and Stesmans, 2000), and MgO's barriers on GaN are 2.3 eV for holes and 0.1 for electrons, against a measured 1.2 and 2.8 (Supardan and colleagues, 2019)."], "quench_ps": 13.8, "partly_crystallised": false, "strongest_bragg_peak_of_the_cations": 0.246, "barriers_ev": {"electrons": -0.174, "holes": 0.82}, "r2scan_gap_at_one_k_point_ev": 1.906, "largest_force_left_ev_angstrom": 0.151, "structure_from_learned_potential": {"lattice_angstrom": [[9.228, 5.328, 0.0], [-9.228, 5.328, 0.0], [0.0, 0.0, 47.885]], "sites_fractional": [["Si", 0.9986, 0.5024, 0.5725], ["Si", 0.1659, 0.8333, 0.5732], ["Si", 0.0, 0.0043, 0.572], ["Si", 0.1698, 0.3392, 0.5718], ["Si", 0.3323, 0.6699, 0.5723], ["Si", 0.3293, 0.1684, 0.5728], ["Si", 0.502, 0.5034, 0.5711], ["Si", 0.6687, 0.8347, 0.5715], ["Si", 0.499, 0.0025, 0.5734], ["Si", 0.6672, 0.3329, 0.5723], ["Si", 0.8326, 0.6647, 0.5726], ["Si", 0.8296, 0.1662, 0.5733], ["C", 0.1663, 0.6684, 0.559], ["C", 0.3315, 0.0015, 0.5602], ["C", 0.1655, 0.1698, 0.5588], ["C", 0.3352, 0.5045, 0.5586], ["C", 0.5007, 0.8359, 0.5597], ["C", 0.4995, 0.3339, 0.56], ["C", 0.6686, 0.6683, 0.5589], ["C", 0.8335, 0.0022, 0.5589], ["C", 0.6652, 0.1667, 0.559], ["C", 0.8315, 0.4993, 0.5588], ["C", 0.9996, 0.8353, 0.5601], ["C", 0.9989, 0.3341, 0.5604], ["Si", 0.1667, 0.6671, 0.5198], ["Si", 0.3329, 0.0001, 0.5203], ["Si", 0.1663, 0.167, 0.5196], ["Si", 0.3335, 0.5009, 0.5195], ["Si", 0.5001, 0.834, 0.52], ["Si", 0.4999, 0.3331, 0.52], ["Si", 0.6672, 0.667, 0.5196], ["Si", 0.8334, 0.0007, 0.5196], ["Si", 0.6664, 0.1665, 0.5198], ["Si", 0.8329, 0.4997, 0.5197], ["Si", 0.0, 0.8336, 0.5201], ["Si", 0.9994, 0.3332, 0.5203], ["C", 0.1667, 0.5, 0.5067], ["C", 0.3333, 0.8333, 0.5067], ["C", 0.1667, 1.0, 0.5067], ["C", 0.3333, 0.3333, 0.5067], ["C", 0.5, 0.6667, 0.5067], ["C", 0.5, 0.1667, 0.5067], ["C", 0.6667, 0.5, 0.5067], ["C", 0.8333, 0.8333, 0.5067], ["C", 0.6667, 1.0, 0.5067], ["C", 0.8333, 0.3333, 0.5067], ["C", 0.0, 0.6667, 0.5067], ["C", 0.0, 0.1667, 0.5067], ["Si", 0.1667, 0.5, 0.4671], ["Si", 0.3333, 0.8333, 0.4671], ["Si", 0.1667, 1.0, 0.4671], ["Si", 0.3333, 0.3333, 0.4671], ["Si", 0.5, 0.6667, 0.4671], ["Si", 0.5, 0.1667, 0.4671], ["Si", 0.6667, 0.5, 0.4671], ["Si", 0.8333, 0.8333, 0.4671], ["Si", 0.6667, 1.0, 0.4671], ["Si", 0.8333, 0.3333, 0.4671], ["Si", 0.0, 0.6667, 0.4671], ["Si", 0.0, 0.1667, 0.4671], ["C", 0.1667, 0.6667, 0.454], ["C", 0.3333, 0.0, 0.454], ["C", 0.1667, 0.1667, 0.454], ["C", 0.3333, 0.5, 0.454], ["C", 0.5, 0.8333, 0.454], ["C", 0.5, 0.3333, 0.454], ["C", 0.6667, 0.6667, 0.454], ["C", 0.8333, 0.0, 0.454], ["C", 0.6667, 0.1667, 0.454], ["C", 0.8333, 0.5, 0.454], ["C", 0.0, 0.8333, 0.454], ["C", 0.0, 0.3333, 0.454], ["Si", 0.1667, 0.6667, 0.4145], ["Si", 0.3333, 0.0, 0.4145], ["Si", 0.1667, 0.1667, 0.4145], ["Si", 0.3333, 0.5, 0.4145], ["Si", 0.5, 0.8333, 0.4145], ["Si", 0.5, 0.3333, 0.4145], ["Si", 0.6667, 0.6667, 0.4145], ["Si", 0.8333, 0.0, 0.4145], ["Si", 0.6667, 0.1667, 0.4145], ["Si", 0.8333, 0.5, 0.4145], ["Si", 0.0, 0.8333, 0.4145], ["Si", 0.0, 0.3333, 0.4145], ["C", 1.0, 0.5, 0.4015], ["C", 0.1667, 0.8333, 0.4015], ["C", 0.0, 0.0, 0.4015], ["C", 0.1667, 0.3333, 0.4015], ["C", 0.3333, 0.6667, 0.4015], ["C", 0.3333, 0.1667, 0.4015], ["C", 0.5, 0.5, 0.4015], ["C", 0.6667, 0.8333, 0.4015], ["C", 0.5, 1.0, 0.4015], ["C", 0.6667, 0.3333, 0.4015], ["C", 0.8333, 0.6667, 0.4015], ["C", 0.8333, 0.1667, 0.4015], ["Si", 1.0, 0.5, 0.362], ["Si", 0.1667, 0.8333, 0.362], ["Si", 0.0, 0.0, 0.362], ["Si", 0.1667, 0.3333, 0.362], ["Si", 0.3333, 0.6667, 0.362], ["Si", 0.3333, 0.1667, 0.362], ["Si", 0.5, 0.5, 0.362], ["Si", 0.6667, 0.8333, 0.362], ["Si", 0.5, 1.0, 0.362], ["Si", 0.6667, 0.3333, 0.362], ["Si", 0.8333, 0.6667, 0.362], ["Si", 0.8333, 0.1667, 0.362], ["C", 0.1667, 0.6667, 0.3488], ["C", 0.3333, 0.0, 0.3488], ["C", 0.1667, 0.1667, 0.3488], ["C", 0.3333, 0.5, 0.3488], ["C", 0.5, 0.8333, 0.3488], ["C", 0.5, 0.3333, 0.3488], ["C", 0.6667, 0.6667, 0.3488], ["C", 0.8333, 0.0, 0.3488], ["C", 0.6667, 0.1667, 0.3488], ["C", 0.8333, 0.5, 0.3488], ["C", 0.0, 0.8333, 0.3488], ["C", 0.0, 0.3333, 0.3488], ["H", 0.1667, 0.6667, 0.3264], ["H", 0.3333, 0.0, 0.3264], ["H", 0.1667, 0.1667, 0.3264], ["H", 0.3333, 0.5, 0.3264], ["H", 0.5, 0.8333, 0.3264], ["H", 0.5, 0.3333, 0.3264], ["H", 0.6667, 0.6667, 0.3264], ["H", 0.8333, 0.0, 0.3264], ["H", 0.6667, 0.1667, 0.3264], ["H", 0.8333, 0.5, 0.3264], ["H", 0.0, 0.8333, 0.3264], ["H", 0.0, 0.3333, 0.3264], ["Si", 0.0023, 0.5003, 0.0014], ["Si", 0.1719, 0.8353, 0.9988], ["Si", 0.9996, 0.0012, 0.0072], ["Si", 0.1646, 0.3377, 0.9998], ["Si", 0.3353, 0.6705, 0.9961], ["Si", 0.3357, 0.17, 0.0014], ["Si", 0.4981, 0.502, 0.9993], ["Si", 0.6663, 0.8347, 0.9989], ["Si", 0.5009, 0.0034, 0.9982], ["Si", 0.6663, 0.3356, 0.9999], ["Si", 0.8312, 0.6673, 1.0], ["Si", 0.8359, 0.1728, 0.0002], ["C", 0.1699, 0.6692, 0.0125], ["C", 0.3342, 0.0018, 0.013], ["C", 0.1669, 0.1699, 0.0127], ["C", 0.3325, 0.5031, 0.0121], ["C", 0.4999, 0.8359, 0.0116], ["C", 0.5005, 0.3372, 0.0136], ["C", 0.6657, 0.6678, 0.0129], ["C", 0.8331, 0.0027, 0.0129], ["C", 0.6669, 0.168, 0.0126], ["C", 0.8342, 0.5021, 0.013], ["C", 0.0021, 0.8343, 0.0125], ["C", 0.0006, 0.3345, 0.0144], ["Si", 0.1685, 0.6674, 0.0521], ["Si", 0.3342, 0.9999, 0.0524], ["Si", 0.1673, 0.1681, 0.0533], ["Si", 0.3333, 0.5017, 0.0519], ["Si", 0.499, 0.8332, 0.0516], ["Si", 0.5006, 0.3345, 0.0527], ["Si", 0.6656, 0.6661, 0.0523], ["Si", 0.8324, 0.0003, 0.0532], ["Si", 0.6663, 0.1667, 0.0522], ["Si", 0.8329, 0.4999, 0.0525], ["Si", 0.0006, 0.8327, 0.0531], ["Si", 0.0003, 0.334, 0.0531], ["C", 0.1667, 0.5, 0.0656], ["C", 0.3333, 0.8333, 0.0656], ["C", 0.1667, 1.0, 0.0656], ["C", 0.3333, 0.3333, 0.0656], ["C", 0.5, 0.6667, 0.0656], ["C", 0.5, 0.1667, 0.0656], ["C", 0.6667, 0.5, 0.0656], ["C", 0.8333, 0.8333, 0.0656], ["C", 0.6667, 1.0, 0.0656], ["C", 0.8333, 0.3333, 0.0656], ["C", 0.0, 0.6667, 0.0656], ["C", 0.0, 0.1667, 0.0656], ["Si", 0.1667, 0.5, 0.1052], ["Si", 0.3333, 0.8333, 0.1052], ["Si", 0.1667, 1.0, 0.1052], ["Si", 0.3333, 0.3333, 0.1052], ["Si", 0.5, 0.6667, 0.1052], ["Si", 0.5, 0.1667, 0.1052], ["Si", 0.6667, 0.5, 0.1052], ["Si", 0.8333, 0.8333, 0.1052], ["Si", 0.6667, 1.0, 0.1052], ["Si", 0.8333, 0.3333, 0.1052], ["Si", 0.0, 0.6667, 0.1052], ["Si", 0.0, 0.1667, 0.1052], ["C", 0.1667, 0.6667, 0.1183], ["C", 0.3333, 0.0, 0.1183], ["C", 0.1667, 0.1667, 0.1183], ["C", 0.3333, 0.5, 0.1183], ["C", 0.5, 0.8333, 0.1183], ["C", 0.5, 0.3333, 0.1183], ["C", 0.6667, 0.6667, 0.1183], ["C", 0.8333, 0.0, 0.1183], ["C", 0.6667, 0.1667, 0.1183], ["C", 0.8333, 0.5, 0.1183], ["C", 0.0, 0.8333, 0.1183], ["C", 0.0, 0.3333, 0.1183], ["Si", 0.1667, 0.6667, 0.1578], ["Si", 0.3333, 0.0, 0.1578], ["Si", 0.1667, 0.1667, 0.1578], ["Si", 0.3333, 0.5, 0.1578], ["Si", 0.5, 0.8333, 0.1578], ["Si", 0.5, 0.3333, 0.1578], ["Si", 0.6667, 0.6667, 0.1578], ["Si", 0.8333, 0.0, 0.1578], ["Si", 0.6667, 0.1667, 0.1578], ["Si", 0.8333, 0.5, 0.1578], ["Si", 0.0, 0.8333, 0.1578], ["Si", 0.0, 0.3333, 0.1578], ["C", 1.0, 0.5, 0.1708], ["C", 0.1667, 0.8333, 0.1708], ["C", 0.0, 0.0, 0.1708], ["C", 0.1667, 0.3333, 0.1708], ["C", 0.3333, 0.6667, 0.1708], ["C", 0.3333, 0.1667, 0.1708], ["C", 0.5, 0.5, 0.1708], ["C", 0.6667, 0.8333, 0.1708], ["C", 0.5, 1.0, 0.1708], ["C", 0.6667, 0.3333, 0.1708], ["C", 0.8333, 0.6667, 0.1708], ["C", 0.8333, 0.1667, 0.1708], ["Si", 1.0, 0.5, 0.2103], ["Si", 0.1667, 0.8333, 0.2103], ["Si", 0.0, 0.0, 0.2103], ["Si", 0.1667, 0.3333, 0.2103], ["Si", 0.3333, 0.6667, 0.2103], ["Si", 0.3333, 0.1667, 0.2103], ["Si", 0.5, 0.5, 0.2103], ["Si", 0.6667, 0.8333, 0.2103], ["Si", 0.5, 1.0, 0.2103], ["Si", 0.6667, 0.3333, 0.2103], ["Si", 0.8333, 0.6667, 0.2103], ["Si", 0.8333, 0.1667, 0.2103], ["C", 0.1667, 0.6667, 0.2235], ["C", 0.3333, 0.0, 0.2235], ["C", 0.1667, 0.1667, 0.2235], ["C", 0.3333, 0.5, 0.2235], ["C", 0.5, 0.8333, 0.2235], ["C", 0.5, 0.3333, 0.2235], ["C", 0.6667, 0.6667, 0.2235], ["C", 0.8333, 0.0, 0.2235], ["C", 0.6667, 0.1667, 0.2235], ["C", 0.8333, 0.5, 0.2235], ["C", 0.0, 0.8333, 0.2235], ["C", 0.0, 0.3333, 0.2235], ["H", 0.1667, 0.6667, 0.2458], ["H", 0.3333, 0.0, 0.2458], ["H", 0.1667, 0.1667, 0.2458], ["H", 0.3333, 0.5, 0.2458], ["H", 0.5, 0.8333, 0.2458], ["H", 0.5, 0.3333, 0.2458], ["H", 0.6667, 0.6667, 0.2458], ["H", 0.8333, 0.0, 0.2458], ["H", 0.6667, 0.1667, 0.2458], ["H", 0.8333, 0.5, 0.2458], ["H", 0.0, 0.8333, 0.2458], ["H", 0.0, 0.3333, 0.2458], ["N", 0.6218, 0.4166, 0.807], ["Nb", 0.6575, 0.1767, 0.633], ["N", 0.3214, 0.8694, 0.6645], ["N", 0.5667, 0.3047, 0.7509], ["O", 0.195, 0.3564, 0.6059], ["N", 0.4676, 0.8815, 0.8297], ["O", 0.8075, 0.2933, 0.7566], ["Nb", 0.9154, 0.4658, 0.6936], ["N", 0.4935, 0.0036, 0.6093], ["N", 0.5015, 0.1043, 0.7881], ["N", 0.0052, 0.5708, 0.6621], ["O", 0.4779, 0.6051, 0.9132], ["O", 0.0353, 0.0937, 0.7047], ["O", 0.6494, 0.3267, 0.9662], ["Nb", 0.9966, 0.6733, 0.6301], ["O", 0.5832, 0.3036, 0.9112], ["O", 0.8421, 0.7591, 0.7108], ["Nb", 0.4812, 0.1726, 0.9444], ["Nb", 0.8377, 0.2675, 0.8483], ["O", 0.2664, 0.3922, 0.751], ["O", 0.34, 0.1797, 0.9674], ["N", 0.3466, 0.043, 0.9152], ["Nb", 0.5653, 0.9429, 0.8649], ["O", 0.9974, 0.022, 0.6069], ["O", 0.7096, 0.4194, 0.6965], ["Dy", 0.689, 0.7031, 0.9357], ["O", 0.3123, 0.306, 0.9167], ["O", 0.8324, 0.9442, 0.6671], ["O", 0.8828, 0.4447, 0.8654], ["O", 0.4903, 0.5073, 0.9648], ["O", 0.1566, 0.8187, 0.6077], ["O", 0.477, 0.873, 0.902], ["O", 0.8163, 0.6152, 0.9113], ["O", 0.387, 0.2305, 0.8585], ["O", 0.7629, 0.0669, 0.7157], ["Nb", 0.1845, 0.1958, 0.6342], ["O", 0.9301, 0.1709, 0.9134], ["O", 0.5101, 0.172, 0.659], ["O", 0.5572, 0.5664, 0.7304], ["N", 0.3585, 0.2335, 0.7112], ["Dy", 0.2223, 0.7722, 0.7223], ["O", 0.3233, 0.8767, 0.7635], ["O", 0.1477, 0.9103, 0.7023], ["O", 0.008, 0.1802, 0.6484], ["Nb", 0.552, 0.3909, 0.7185], ["Nb", 0.3509, 0.8384, 0.933], ["O", 0.1854, 0.7385, 0.9137], ["Nb", 0.978, 0.3266, 0.9383], ["Nb", 0.9654, 0.8872, 0.6887], ["O", 0.7977, 0.2496, 0.6648], ["Nb", 0.4056, 0.5861, 0.746], ["O", 0.4226, 0.5107, 0.8308], ["O", 0.4178, 0.0155, 0.7162], ["N", 0.4874, 0.0128, 0.9618], ["O", 0.5075, 0.5159, 0.6057], ["Nb", 0.8208, 0.9953, 0.6296], ["N", 0.3418, 0.6759, 0.959], ["O", 0.6351, 0.9816, 0.6491], ["Nb", 0.8158, 0.1279, 0.7526], ["O", 0.1574, 0.3402, 0.9656], ["O", 0.6782, 0.9851, 0.7773], ["O", 0.005, 0.4898, 0.9674], ["O", 0.9625, 0.7973, 0.6535], ["O", 0.004, 0.5971, 0.7218], ["O", 0.9952, 0.5184, 0.6059], ["O", 0.8375, 0.6747, 0.9662], ["N", 0.2174, 0.0884, 0.7598], ["O", 0.3071, 0.1734, 0.6065], ["O", 0.1, 0.0534, 0.8815], ["O", 0.6678, 0.317, 0.6067], ["Nb", 0.9138, 0.033, 0.8872], ["O", 0.9999, 0.1617, 0.7575], ["O", 0.6799, 0.8432, 0.9658], ["O", 0.306, 0.3685, 0.6534], ["O", 0.7315, 0.9244, 0.8655], ["O", 0.4421, 0.7074, 0.7764], ["Nb", 0.4354, 0.8465, 0.6372], ["N", 0.3378, 0.6727, 0.6086], ["Nb", 0.7454, 0.4442, 0.8923], ["Nb", 0.5076, 0.4128, 0.8381], ["O", 0.1574, 0.4531, 0.9194], ["O", 0.2012, 0.074, 0.6594], ["O", 0.8141, 0.2809, 0.8103], ["O", 0.6875, 0.8387, 0.606], ["O", 0.9555, 0.1937, 0.8568], ["Nb", 0.9052, 0.1741, 0.6862], ["N", 0.6534, 0.1451, 0.8643], ["O", 0.8792, 0.4067, 0.9204], ["O", 0.3412, 0.6565, 0.7191], ["O", 0.8528, 0.1896, 0.9666], ["N", 0.0099, 0.3464, 0.703], ["Nb", 0.6644, 0.2951, 0.7871], ["O", 0.4653, 0.6847, 0.6545], ["N", 0.8069, 0.1495, 0.6093], ["O", 0.8365, 0.6535, 0.6066], ["Dy", 0.9938, 0.6466, 0.9391], ["Nb", 0.3944, 0.0962, 0.752], ["Nb", 0.4804, 0.9021, 0.7909], ["O", 0.1735, 0.8265, 0.9649], ["Nb", 0.3447, 0.0443, 0.6803], ["O", 0.6512, 0.5034, 0.8666], ["Nb", 0.3345, 0.4989, 0.9371], ["Nb", 0.3797, 0.5379, 0.6292], ["O", 0.85, 0.8862, 0.9118], ["Nb", 0.2967, 0.1625, 0.8935], ["Nb", 0.1787, 0.1969, 0.7351]]}, "structure_after_r2scan": {"lattice_angstrom": [[9.228, 5.328, 0.0], [-9.228, 5.328, 0.0], [0.0, 0.0, 47.885]], "sites_fractional": [["Si", 0.9991, 0.4995, 0.5721], ["Si", 0.1659, 0.8303, 0.5729], ["Si", 0.0004, 0.0016, 0.5717], ["Si", 0.1699, 0.3363, 0.5718], ["Si", 0.3325, 0.6668, 0.5724], ["Si", 0.3294, 0.1657, 0.5725], ["Si", 0.5024, 0.5007, 0.5711], ["Si", 0.6689, 0.8317, 0.5713], ["Si", 0.4989, 0.9995, 0.5733], ["Si", 0.6673, 0.33, 0.5724], ["Si", 0.8332, 0.662, 0.5725], ["Si", 0.8299, 0.1634, 0.5733], ["C", 0.1667, 0.6659, 0.5589], ["C", 0.3316, 0.9991, 0.5601], ["C", 0.1657, 0.1674, 0.5587], ["C", 0.3354, 0.5016, 0.5586], ["C", 0.501, 0.8332, 0.5597], ["C", 0.4999, 0.3316, 0.56], ["C", 0.6688, 0.6656, 0.5589], ["C", 0.8337, 0.9997, 0.5588], ["C", 0.6654, 0.1644, 0.5591], ["C", 0.8315, 0.4966, 0.5588], ["C", 0.9997, 0.8329, 0.56], ["C", 0.9993, 0.3316, 0.5603], ["Si", 0.1668, 0.6666, 0.5198], ["Si", 0.3329, 0.9996, 0.5202], ["Si", 0.1663, 0.1667, 0.5196], ["Si", 0.3335, 0.5005, 0.5195], ["Si", 0.5001, 0.8335, 0.52], ["Si", 0.5, 0.3327, 0.52], ["Si", 0.6673, 0.6665, 0.5196], ["Si", 0.8334, 0.0003, 0.5196], ["Si", 0.6665, 0.1661, 0.5199], ["Si", 0.8327, 0.4991, 0.5197], ["Si", 1.0, 0.8332, 0.5201], ["Si", 0.9994, 0.3326, 0.5202], ["C", 0.1667, 0.5, 0.5067], ["C", 0.3333, 0.8333, 0.5067], ["C", 0.1667, 1.0, 0.5067], ["C", 0.3333, 0.3333, 0.5067], ["C", 0.5, 0.6667, 0.5067], ["C", 0.5, 0.1667, 0.5067], ["C", 0.6667, 0.5, 0.5067], ["C", 0.8333, 0.8333, 0.5067], ["C", 0.6667, 1.0, 0.5067], ["C", 0.8333, 0.3333, 0.5067], ["C", 0.0, 0.6667, 0.5067], ["C", 0.0, 0.1667, 0.5067], ["Si", 0.1667, 0.5, 0.4671], ["Si", 0.3333, 0.8333, 0.4671], ["Si", 0.1667, 1.0, 0.4671], ["Si", 0.3333, 0.3333, 0.4671], ["Si", 0.5, 0.6667, 0.4671], ["Si", 0.5, 0.1667, 0.4671], ["Si", 0.6667, 0.5, 0.4671], ["Si", 0.8333, 0.8333, 0.4671], ["Si", 0.6667, 1.0, 0.4671], ["Si", 0.8333, 0.3333, 0.4671], ["Si", 0.0, 0.6667, 0.4671], ["Si", 0.0, 0.1667, 0.4671], ["C", 0.1667, 0.6667, 0.454], ["C", 0.3333, 0.0, 0.454], ["C", 0.1667, 0.1667, 0.454], ["C", 0.3333, 0.5, 0.454], ["C", 0.5, 0.8333, 0.454], ["C", 0.5, 0.3333, 0.454], ["C", 0.6667, 0.6667, 0.454], ["C", 0.8333, 0.0, 0.454], ["C", 0.6667, 0.1667, 0.454], ["C", 0.8333, 0.5, 0.454], ["C", 0.0, 0.8333, 0.454], ["C", 0.0, 0.3333, 0.454], ["Si", 0.1667, 0.6667, 0.4145], ["Si", 0.3333, 0.0, 0.4145], ["Si", 0.1667, 0.1667, 0.4145], ["Si", 0.3333, 0.5, 0.4145], ["Si", 0.5, 0.8333, 0.4145], ["Si", 0.5, 0.3333, 0.4145], ["Si", 0.6667, 0.6667, 0.4145], ["Si", 0.8333, 0.0, 0.4145], ["Si", 0.6667, 0.1667, 0.4145], ["Si", 0.8333, 0.5, 0.4145], ["Si", 0.0, 0.8333, 0.4145], ["Si", 0.0, 0.3333, 0.4145], ["C", 1.0, 0.5, 0.4015], ["C", 0.1667, 0.8333, 0.4015], ["C", 0.0, 0.0, 0.4015], ["C", 0.1667, 0.3333, 0.4015], ["C", 0.3333, 0.6667, 0.4015], ["C", 0.3333, 0.1667, 0.4015], ["C", 0.5, 0.5, 0.4015], ["C", 0.6667, 0.8333, 0.4015], ["C", 0.5, 1.0, 0.4015], ["C", 0.6667, 0.3333, 0.4015], ["C", 0.8333, 0.6667, 0.4015], ["C", 0.8333, 0.1667, 0.4015], ["Si", 1.0, 0.5, 0.362], ["Si", 0.1667, 0.8333, 0.362], ["Si", 0.0, 0.0, 0.362], ["Si", 0.1667, 0.3333, 0.362], ["Si", 0.3333, 0.6667, 0.362], ["Si", 0.3333, 0.1667, 0.362], ["Si", 0.5, 0.5, 0.362], ["Si", 0.6667, 0.8333, 0.362], ["Si", 0.5, 1.0, 0.362], ["Si", 0.6667, 0.3333, 0.362], ["Si", 0.8333, 0.6667, 0.362], ["Si", 0.8333, 0.1667, 0.362], ["C", 0.1667, 0.6667, 0.3488], ["C", 0.3333, 0.0, 0.3488], ["C", 0.1667, 0.1667, 0.3488], ["C", 0.3333, 0.5, 0.3488], ["C", 0.5, 0.8333, 0.3488], ["C", 0.5, 0.3333, 0.3488], ["C", 0.6667, 0.6667, 0.3488], ["C", 0.8333, 0.0, 0.3488], ["C", 0.6667, 0.1667, 0.3488], ["C", 0.8333, 0.5, 0.3488], ["C", 0.0, 0.8333, 0.3488], ["C", 0.0, 0.3333, 0.3488], ["H", 0.1667, 0.6667, 0.3264], ["H", 0.3333, 0.0, 0.3264], ["H", 0.1667, 0.1667, 0.3264], ["H", 0.3333, 0.5, 0.3264], ["H", 0.5, 0.8333, 0.3264], ["H", 0.5, 0.3333, 0.3264], ["H", 0.6667, 0.6667, 0.3264], ["H", 0.8333, 0.0, 0.3264], ["H", 0.6667, 0.1667, 0.3264], ["H", 0.8333, 0.5, 0.3264], ["H", 0.0, 0.8333, 0.3264], ["H", 0.0, 0.3333, 0.3264], ["Si", 0.0016, 0.4992, 0.0012], ["Si", 0.1702, 0.8332, 0.9989], ["Si", 0.9989, 0.9998, 0.0068], ["Si", 0.1638, 0.3356, 0.9997], ["Si", 0.3346, 0.6683, 0.9963], ["Si", 0.3352, 0.1673, 0.0013], ["Si", 0.4972, 0.4999, 0.9995], ["Si", 0.6658, 0.8334, 0.999], ["Si", 0.5002, 0.0005, 0.9987], ["Si", 0.6648, 0.333, 0.9999], ["Si", 0.8298, 0.6653, 0.0001], ["Si", 0.8354, 0.1717, 0.0002], ["C", 0.1688, 0.6675, 0.0126], ["C", 0.3333, 0.9997, 0.0131], ["C", 0.1667, 0.1682, 0.0127], ["C", 0.3318, 0.501, 0.0122], ["C", 0.4994, 0.8339, 0.0119], ["C", 0.4997, 0.3354, 0.0135], ["C", 0.6648, 0.6662, 0.013], ["C", 0.8328, 0.0017, 0.013], ["C", 0.6665, 0.1665, 0.0128], ["C", 0.8331, 0.5, 0.0129], ["C", 0.0008, 0.8329, 0.0125], ["C", 0.0004, 0.3337, 0.0143], ["Si", 0.1683, 0.6671, 0.052], ["Si", 0.3338, 0.9993, 0.0523], ["Si", 0.1671, 0.1675, 0.0532], ["Si", 0.3329, 0.5012, 0.0519], ["Si", 0.4989, 0.8327, 0.0516], ["Si", 0.5005, 0.3341, 0.0525], ["Si", 0.6653, 0.6657, 0.0522], ["Si", 0.8325, 0.0002, 0.0531], ["Si", 0.6663, 0.1665, 0.0522], ["Si", 0.8326, 0.4994, 0.0523], ["Si", 0.0003, 0.8326, 0.053], ["Si", 0.0002, 0.3339, 0.0529], ["C", 0.1667, 0.5, 0.0656], ["C", 0.3333, 0.8333, 0.0656], ["C", 0.1667, 1.0, 0.0656], ["C", 0.3333, 0.3333, 0.0656], ["C", 0.5, 0.6667, 0.0656], ["C", 0.5, 0.1667, 0.0656], ["C", 0.6667, 0.5, 0.0656], ["C", 0.8333, 0.8333, 0.0656], ["C", 0.6667, 1.0, 0.0656], ["C", 0.8333, 0.3333, 0.0656], ["C", 0.0, 0.6667, 0.0656], ["C", 0.0, 0.1667, 0.0656], ["Si", 0.1667, 0.5, 0.1052], ["Si", 0.3333, 0.8333, 0.1052], ["Si", 0.1667, 1.0, 0.1052], ["Si", 0.3333, 0.3333, 0.1052], ["Si", 0.5, 0.6667, 0.1052], ["Si", 0.5, 0.1667, 0.1052], ["Si", 0.6667, 0.5, 0.1052], ["Si", 0.8333, 0.8333, 0.1052], ["Si", 0.6667, 1.0, 0.1052], ["Si", 0.8333, 0.3333, 0.1052], ["Si", 0.0, 0.6667, 0.1052], ["Si", 0.0, 0.1667, 0.1052], ["C", 0.1667, 0.6667, 0.1183], ["C", 0.3333, 0.0, 0.1183], ["C", 0.1667, 0.1667, 0.1183], ["C", 0.3333, 0.5, 0.1183], ["C", 0.5, 0.8333, 0.1183], ["C", 0.5, 0.3333, 0.1183], ["C", 0.6667, 0.6667, 0.1183], ["C", 0.8333, 0.0, 0.1183], ["C", 0.6667, 0.1667, 0.1183], ["C", 0.8333, 0.5, 0.1183], ["C", 0.0, 0.8333, 0.1183], ["C", 0.0, 0.3333, 0.1183], ["Si", 0.1667, 0.6667, 0.1578], ["Si", 0.3333, 0.0, 0.1578], ["Si", 0.1667, 0.1667, 0.1578], ["Si", 0.3333, 0.5, 0.1578], ["Si", 0.5, 0.8333, 0.1578], ["Si", 0.5, 0.3333, 0.1578], ["Si", 0.6667, 0.6667, 0.1578], ["Si", 0.8333, 0.0, 0.1578], ["Si", 0.6667, 0.1667, 0.1578], ["Si", 0.8333, 0.5, 0.1578], ["Si", 0.0, 0.8333, 0.1578], ["Si", 0.0, 0.3333, 0.1578], ["C", 1.0, 0.5, 0.1708], ["C", 0.1667, 0.8333, 0.1708], ["C", 0.0, 0.0, 0.1708], ["C", 0.1667, 0.3333, 0.1708], ["C", 0.3333, 0.6667, 0.1708], ["C", 0.3333, 0.1667, 0.1708], ["C", 0.5, 0.5, 0.1708], ["C", 0.6667, 0.8333, 0.1708], ["C", 0.5, 1.0, 0.1708], ["C", 0.6667, 0.3333, 0.1708], ["C", 0.8333, 0.6667, 0.1708], ["C", 0.8333, 0.1667, 0.1708], ["Si", 1.0, 0.5, 0.2103], ["Si", 0.1667, 0.8333, 0.2103], ["Si", 0.0, 0.0, 0.2103], ["Si", 0.1667, 0.3333, 0.2103], ["Si", 0.3333, 0.6667, 0.2103], ["Si", 0.3333, 0.1667, 0.2103], ["Si", 0.5, 0.5, 0.2103], ["Si", 0.6667, 0.8333, 0.2103], ["Si", 0.5, 1.0, 0.2103], ["Si", 0.6667, 0.3333, 0.2103], ["Si", 0.8333, 0.6667, 0.2103], ["Si", 0.8333, 0.1667, 0.2103], ["C", 0.1667, 0.6667, 0.2235], ["C", 0.3333, 0.0, 0.2235], ["C", 0.1667, 0.1667, 0.2235], ["C", 0.3333, 0.5, 0.2235], ["C", 0.5, 0.8333, 0.2235], ["C", 0.5, 0.3333, 0.2235], ["C", 0.6667, 0.6667, 0.2235], ["C", 0.8333, 0.0, 0.2235], ["C", 0.6667, 0.1667, 0.2235], ["C", 0.8333, 0.5, 0.2235], ["C", 0.0, 0.8333, 0.2235], ["C", 0.0, 0.3333, 0.2235], ["H", 0.1667, 0.6667, 0.2458], ["H", 0.3333, 0.0, 0.2458], ["H", 0.1667, 0.1667, 0.2458], ["H", 0.3333, 0.5, 0.2458], ["H", 0.5, 0.8333, 0.2458], ["H", 0.5, 0.3333, 0.2458], ["H", 0.6667, 0.6667, 0.2458], ["H", 0.8333, 0.0, 0.2458], ["H", 0.6667, 0.1667, 0.2458], ["H", 0.8333, 0.5, 0.2458], ["H", 0.0, 0.8333, 0.2458], ["H", 0.0, 0.3333, 0.2458], ["N", 0.6416, 0.3789, 0.8106], ["Nb", 0.6589, 0.1713, 0.6328], ["N", 0.3208, 0.8543, 0.6645], ["N", 0.5694, 0.2757, 0.7526], ["O", 0.1944, 0.3505, 0.606], ["N", 0.4757, 0.8486, 0.8301], ["O", 0.811, 0.2619, 0.7581], ["Nb", 0.9159, 0.4556, 0.694], ["N", 0.4945, 0.9972, 0.6093], ["N", 0.4912, 0.0671, 0.7895], ["N", 0.9994, 0.5608, 0.6619], ["O", 0.4767, 0.5986, 0.9134], ["O", 0.0362, 0.08, 0.7042], ["O", 0.6467, 0.3219, 0.9661], ["Nb", 0.9981, 0.6654, 0.6293], ["O", 0.5841, 0.2917, 0.9107], ["O", 0.8393, 0.7401, 0.7087], ["Nb", 0.4816, 0.1635, 0.9445], ["Nb", 0.8282, 0.2383, 0.8487], ["O", 0.2482, 0.3549, 0.7523], ["O", 0.3402, 0.1738, 0.9673], ["N", 0.3441, 0.0349, 0.9159], ["Nb", 0.5635, 0.9083, 0.8663], ["O", 0.9996, 0.0186, 0.6066], ["O", 0.7094, 0.4027, 0.6986], ["Dy", 0.6875, 0.6996, 0.9362], ["O", 0.3136, 0.3, 0.9166], ["O", 0.8318, 0.9325, 0.6666], ["O", 0.8608, 0.4176, 0.8642], ["O", 0.4888, 0.5039, 0.965], ["O", 0.1572, 0.8138, 0.6073], ["O", 0.4718, 0.8546, 0.9032], ["O", 0.8112, 0.6101, 0.9106], ["O", 0.3844, 0.2071, 0.8585], ["O", 0.765, 0.0476, 0.7158], ["Nb", 0.1847, 0.1875, 0.6338], ["O", 0.9286, 0.1671, 0.9142], ["O", 0.5094, 0.1608, 0.6588], ["O", 0.5532, 0.5378, 0.7359], ["N", 0.3608, 0.213, 0.7127], ["Dy", 0.2339, 0.7528, 0.718], ["O", 0.3282, 0.8536, 0.7601], ["O", 0.149, 0.8976, 0.702], ["O", 0.0068, 0.1703, 0.6486], ["Nb", 0.5529, 0.3691, 0.7212], ["Nb", 0.3464, 0.8263, 0.9342], ["O", 0.182, 0.7297, 0.914], ["Nb", 0.9768, 0.3245, 0.9383], ["Nb", 0.9662, 0.8733, 0.6878], ["O", 0.7944, 0.2364, 0.6651], ["Nb", 0.3911, 0.5495, 0.7481], ["O", 0.4203, 0.464, 0.8213], ["O", 0.4216, 0.9975, 0.7148], ["N", 0.4881, 0.0069, 0.9624], ["O", 0.5081, 0.5105, 0.6057], ["Nb", 0.8215, 0.9872, 0.6296], ["N", 0.3392, 0.672, 0.9596], ["O", 0.6386, 0.9743, 0.6489], ["Nb", 0.81, 0.0917, 0.7533], ["O", 0.1555, 0.335, 0.9656], ["O", 0.6656, 0.9393, 0.776], ["O", 0.0042, 0.4895, 0.9672], ["O", 0.9681, 0.794, 0.6523], ["O", 0.0112, 0.5877, 0.7216], ["O", 0.9968, 0.5124, 0.6057], ["O", 0.8338, 0.6699, 0.9663], ["N", 0.2155, 0.0567, 0.76], ["O", 0.3086, 0.1687, 0.6064], ["O", 0.0979, 0.0386, 0.8829], ["O", 0.6684, 0.3122, 0.6069], ["Nb", 0.9131, 0.0189, 0.89], ["O", 0.9889, 0.1141, 0.7577], ["O", 0.6778, 0.8401, 0.966], ["O", 0.3051, 0.3605, 0.6532], ["O", 0.7328, 0.8913, 0.8703], ["O", 0.4118, 0.6677, 0.778], ["Nb", 0.4408, 0.8391, 0.6369], ["N", 0.3391, 0.6676, 0.6086], ["Nb", 0.7397, 0.4378, 0.8915], ["Nb", 0.5084, 0.3829, 0.8365], ["O", 0.1591, 0.4496, 0.9195], ["O", 0.2047, 0.0682, 0.6593], ["O", 0.8038, 0.2188, 0.8105], ["O", 0.6878, 0.8333, 0.6057], ["O", 0.9512, 0.1736, 0.8589], ["Nb", 0.9059, 0.1635, 0.6862], ["N", 0.6486, 0.1083, 0.8653], ["O", 0.8804, 0.4058, 0.92], ["O", 0.3384, 0.6203, 0.7195], ["O", 0.851, 0.1883, 0.9666], ["N", 0.0091, 0.3355, 0.7026], ["Nb", 0.6626, 0.2521, 0.7877], ["O", 0.4705, 0.6777, 0.6539], ["N", 0.8083, 0.1446, 0.6094], ["O", 0.8383, 0.6498, 0.6065], ["Dy", 0.9897, 0.6441, 0.9388], ["Nb", 0.3923, 0.0675, 0.7515], ["Nb", 0.4755, 0.8695, 0.7911], ["O", 0.1696, 0.8233, 0.965], ["Nb", 0.3446, 0.0307, 0.6798], ["O", 0.635, 0.4894, 0.8668], ["Nb", 0.3331, 0.4803, 0.936], ["Nb", 0.3789, 0.5301, 0.629], ["O", 0.8697, 0.8916, 0.9181], ["Nb", 0.2948, 0.15, 0.8935], ["Nb", 0.1743, 0.1661, 0.7357]]}, "definitions": "The barrier for holes is the channel's valence edge less the insulator's, and that for electrons is the insulator's conduction edge less the channel's. By our own rule, the glass's valence edge passes over one filled level for every 20 anions, which in oxides usually puts it 0.2 to 0.7 eV under the highest, and with nitrogen can put it further. Its conduction edge passes over up to as many empty levels that are spread over fewer than ten atoms.", "run_times": ["r²SCAN and HSE06 on the channel's crystal in our DFT code (8 atoms): 8 s on 16 vCPUs (Intel Xeon).", "melt, quench and vibrations of the glass with PET-MAD, 6 runs (102 atoms): 1,479 to 1,631 s each on 4 vCPUs (AMD EPYC).", "r²SCAN relaxation of the glass in our DFT code, 6 runs (102 atoms): 227 to 1,073 s each on 16 vCPUs (AMD EPYC, Intel Xeon).", "levels of the glass in our DFT code, once with HSE06 and twice with dielectric-dependent PBE0, 6 runs (102 atoms): 293 to 530 s each on 16 vCPUs (AMD EPYC, Intel Xeon).", "melt and quench of the insulator on the channel with PET-MAD, 10 runs (274 atoms): 668 to 3,452 s each on 16 vCPUs (AMD EPYC, Intel Xeon).", "r²SCAN relaxation of the stack in our DFT code, 10 runs (370 atoms): 207 to 444 s each on 16 vCPUs (AMD EPYC, Intel Xeon)."]}